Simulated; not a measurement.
{"subject": "3C-SiC with Te on 1.56% of the C sites (7.6×10²⁰ cm⁻³)", "series": ["Dopants on 1.56% of the C sites of 3C-SiC (7.6×10²⁰ cm⁻³)", "Te on C in 3C-SiC"], "host": {"name": "3C-SiC", "space_group": "F-43m", "conventional_vectors_ang": {"a": [4.357, 0.0, 0.0], "b": [0.0, 0.0, 4.357], "c": [0.0, -4.357, 0.0]}, "about": "Its lattice was relaxed beforehand in our DFT code, with r²SCAN.", "conduction_edge_at": "X", "valence_edge_at": "Γ"}, "cell": {"about": "One neutral dopant in a periodic cell with the undoped lattice, so the dopants form an ordered array, all of them substitutional, with no pairs, clusters or compensating defects. It doesn't show whether so much can be dissolved, or how much of it would be active in a real sample. In particular, one neutral dopant can't form a negative DX centre by taking another's electron.", "formula": "Si64C63Te", "nearest_dopants_apart_ang": 12.3, "vectors_ang": [[0.0, 8.713, 8.713], [8.713, 0.0, 8.713], [8.713, 8.713, 0.0]]}, "structure": {"method": "r²SCAN in VASP 6.6.1 (our patched build), on a k-mesh of 3×3×3, through Γ, with our own optimiser. PBEsol first relaxed 6 starts with no symmetry in a cell of 64 atoms: the dopant on its site, with its neighbours moved out or in, with a bond broken in either of two ways, and shaken. r²SCAN then relaxed the lowest few there, each with the symmetry that it nearly had, and the best once more with no symmetry and a bond stretched. The lowest, and up to three others that might be lower at this concentration, were then relaxed in this cell. A form with less symmetry is taken only if it's lower by about 0.03 eV. In r²SCAN, a dopant whose valence differs from the replaced atom's began with a moment, and unless one is given lost it, or was lower without it. A hybrid's own relaxation, which wasn't run, might trap a carrier that this leaves free. On a k-mesh of 6×6×6, through Γ, the best form's forces were large, so it was relaxed again there.", "known_error": "The search can miss a lower form for a dopant with two or more spare electrons. ", "site": "C site, beside 4 Si", "point_group": "-43m", "keeps_the_site's_symmetry": true, "dopant's_move_ang": 0.0, "bonds_ang": ["Si 2.350", "Si 2.350", "Si 2.350", "Si 2.350"], "the_replaced_atom's_bonds_ang": ["Si 1.887", "Si 1.887", "Si 1.887", "Si 1.887"], "atoms_near_the_dopant_ang": ["Te 0.000 0.000 0.000", "Si -1.357 1.357 1.357", "Si -1.357 -1.357 -1.357", "Si 1.357 1.357 -1.357", "Si 1.356 -1.357 1.357", "C 2.232 2.232 0.007", "C -2.232 -2.232 0.007", "C 2.232 0.007 2.232", "C -0.007 -2.232 2.232", "C -2.232 0.007 -2.232", "C -0.007 2.232 -2.232", "C 0.007 2.232 2.232", "C -2.232 -0.007 2.232", "C -2.232 2.232 -0.007", "C 0.007 -2.232 -2.232", "C 2.232 -0.007 -2.232", "C 2.232 -2.232 -0.007", "Si 1.092 3.290 1.093", "Si -3.290 -1.092 1.092", "Si 1.092 1.092 3.290", "Si -1.092 -1.092 3.290", "Si -3.290 1.092 -1.092", "Si -1.092 3.290 -1.092", "Si 1.092 -1.092 -3.290", "Si 1.092 -3.290 -1.092", "Si 3.290 -1.092 -1.092", "Si 3.290 1.093 1.093", "Si -1.092 -3.290 1.093", "Si -1.092 1.093 -3.290"]}, "lattice_strain": {"method": "r²SCAN in VASP 6.6.1 (our patched build): the doped cell's stress, less the undoped cell's and corrected for the plane waves' cutoff and the forces left on its atoms, over the host's stiffness. This is the strain that would free the cell, to first order, averaged over the dopant's orientations. It includes the free carriers' own effect. The bands below are at the undoped lattice, and the gap's further change is the undoped host's under this strain, in r²SCAN.", "known_error": "Against measured lattices, for 17 dopants in Si, Ge, diamond, GaAs, GaSb and two oxides, the median error in the strain over the dopants' density was 0.25 Å³, or 9%, with every sign right, which passed our check. In those oxides, Nb's in SrTiO₃ was 1% too large, and Sn's in In₂O₃ 37% too small. It has no layered host.", "mean_linear_strain_percent": 0.513, "linear_strain_over_the_dopants'_density_ang3": 6.79, "gap's_further_change_eV": 0.01}, "bands": {"method": "Each method is a self-consistent run in VASP 6.6.1 (our patched build) on the structure above, with a Gaussian smearing of 0.08 eV and no spin–orbit coupling. Our own script unfolds its orbitals by projecting them on the host's Bloch states. A doped cell's band edge is where most of the weight of the host's edge state has gone, so the dopant's own states may lie in the gap beyond it. Where the dopant splits degenerate states, an edge or valley is the mean of those that fold onto one k-point of the cell. Changes are from the same cell with no dopant, and an edge's own shift is against the mean potential at the cores of the host's atoms beyond the dopant's neighbours. A share on an atom is that of the weight within all the atoms' spheres. Carriers count as free where over half of their orbital (or 35%, if that gives a whole number of them) lies on the host's few states nearest the edge, or nearly all on its nearest dozen, and the edge itself holds some. Two filled orbitals that share one such state evenly count as one. The plane waves reach 430 eV, with the PAW files C_GW, Si_GW and Te_GW. The undoped host's Fermi surface for that many carriers comes from fine k-meshes of its primitive cell, in the same method, at 0 K, and gives the rigid bands' values. The unfolded band's shift and slope at 2 pairs of k-points then give the values with the dopant, and those with the same carriers in a uniform background in its place. Those points lie away from the array's Bragg planes, on HSE06's surface for the nearest of 0.5, 1, 2 or 3 carriers in the cell. An ordered array also slows an orbital just by mixing in the host's states that it folds nearby, as a random alloy wouldn't. So the slope is divided by that which the same mixture of up to 14 of the nearest would have in the rigid bands. The Fermi level and the edges keep the array's repulsion between those states, except among nearly level ones, whose mean is taken. The optical mass is ne²/ε₀ωp², with ωp unscreened, so a measured plasma edge lies lower by about √ε∞. It has no enhancement by phonons. None of these functionals has the carriers' dynamical screening, which narrows a real doped crystal's gap, and only the hybrid has part of their exchange. The array folds host states near the conduction edge onto each other, and the dopant's self-consistent potential mixes them. The scattering potential is the root-mean-square matrix element between those that first become nearly level, about 0.00 eV from the edge and 1.44 Å⁻¹ apart, times the cell's volume. Where a second band is nearly level at the same wavevector, the mean includes the element with it too, which may be zero by symmetry. In the Born approximation the rate of scattering between them goes as its square. It isn't a mobility, and says nothing of scattering between other states. It's left out where the dopant mixes them strongly with further levels.", "known_error": "The masses missed our check against measured plasma energies: for 10 pairs of host and dopant, HSE06's median error was 32%, and the meta-GGAs' 19 to 34%. In HSE06, Mo in In₂O₃ got no mass, and counts as a miss. P in Ge was within 1%, Sn in In₂O₃ about 10% too light, C in GaAs 45% too heavy, and Nb in SrTiO₃ 65% too light. Two labs' masses for Al in ZnO themselves differ by a factor of 1.8. The rise of the absorption edge, or of the Fermi level over the valence edge, missed our check: for 10 donors in oxides and GaN, HSE06's was always above the measured one, by a median of 0.24 eV, or 82%, and the meta-GGAs' by 0.23 to 0.29 eV. It had the right order in 39 of the 41 pairs of one lab's samples that differ by over 0.05 eV. The gap's narrowing by carriers missed our check: for Si in β-Ga₂O₃ and Zn in GaAs, HSE06 gave only about 12% of that inferred from measurements, and the meta-GGAs about 5%. In our tests on F in ZnO and Al in Si, a cutoff of 620 eV with finer grids moved the meta-GGAs' change of gap, Fermi level and mass by at most 1%. For Al in 54 atoms of Si, a finer k-mesh moved HSE06's by 3%, 1% and under 1%. The array's shape matters. For 147 dopants in two shapes of cell, scaled to one concentration, r²SCAN's change of gap differed by a median of 0.012 eV (28% of it), and for one in ten by over 0.04 eV, or more than its own size. Between two shapes of cell, for 120 donors and acceptors in r²SCAN, the dopant's effect on the Fermi level differed by a median of 0.006 eV (2% of its depth), and for one in ten by over 0.04 eV (9%). Its effect on the mass differed by under 4% of the mass for nine in ten.", "HSE06, a screened hybrid": {"k_mesh": "2×2×2, through Γ", "spin": "It was run without spin.", "outcome": "Each dopant gives 2 free electrons to the host's conduction band, or 1.5×10²¹ cm⁻³.", "undoped_gap_eV": 2.223, "gap_change_eV": -0.205, "conduction_edge": {"shift_eV": -0.177, "weight_kept_percent": 97, "on_the_dopant_percent": 2.5, "split_between": [{"shift_eV": -0.539, "weight_percent": 31}, {"shift_eV": -0.008, "weight_percent": 66}]}, "valence_edge": {"shift_eV": 0.028, "weight_kept_percent": 91, "on_the_dopant_percent": 7.7}, "free_electrons": {"undoped_in_a_uniform_background": {"gap_change_eV": -0.058, "optical_mass_in_electron_masses": 0.357, "unscreened_plasma_energy_eV": 2.42}, "undoped_with_rigid_bands": {"optical_mass_in_electron_masses": 0.362, "unscreened_plasma_energy_eV": 2.4, "states_at_the_fermi_level_per_eV_cm3": 3.9e+21}}, "band_at_the_fermi_surface": {"slope_over_the_undoped_band's": 1.02, "at_each_pair_of_k_points": [1.02, 1.02], "with_only_the_seven_nearest_put_down_to_the_array": 0.99, "with_the_array's_own_slowing": 0.97, "weight_kept_percent": 74, "on_the_dopant_percent": 3.9, "mostly_in_its_shell": "s", "on_the_replaced_atom_when_undoped_percent": 0.4}, "scattering_potential_for_electrons_eV_ang3": 230.0, "notes": ["The dopant's effect on the Fermi level's depth is uncertain, as another method's note shows."]}, "r²SCAN, a meta-GGA": {"k_mesh": "6×6×6, through Γ", "spin": "It was run without spin.", "outcome": "Each dopant gives 2 free electrons to the host's conduction band, or 1.5×10²¹ cm⁻³.", "undoped_gap_eV": 1.72, "gap_change_eV": -0.151, "conduction_edge": {"shift_eV": -0.134, "weight_kept_percent": 97, "on_the_dopant_percent": 2.5, "split_between": [{"shift_eV": -0.463, "weight_percent": 31}, {"shift_eV": 0.019, "weight_percent": 66}]}, "valence_edge": {"shift_eV": 0.017, "weight_kept_percent": 93, "on_the_dopant_percent": 6.4}, "free_electrons": {"undoped_in_a_uniform_background": {"gap_change_eV": -0.013, "optical_mass_in_electron_masses": 0.37, "unscreened_plasma_energy_eV": 2.37}, "undoped_with_rigid_bands": {"optical_mass_in_electron_masses": 0.371, "unscreened_plasma_energy_eV": 2.37, "states_at_the_fermi_level_per_eV_cm3": 4e+21}, "rigid_bands'_change_with_spin_orbit_coupling": {"fermi_level's_depth_eV": 0.0, "optical_mass_percent": 0}}, "band_at_the_fermi_surface": {"slope_over_the_undoped_band's": 1.0, "at_each_pair_of_k_points": [1.0, 1.0], "with_only_the_seven_nearest_put_down_to_the_array": 0.97, "with_the_array's_own_slowing": 0.95, "weight_kept_percent": 74, "on_the_dopant_percent": 3.8, "mostly_in_its_shell": "s", "on_the_replaced_atom_when_undoped_percent": 0.4}, "scattering_potential_for_electrons_eV_ang3": 210.0, "notes": ["The dopant's effect on the Fermi level's depth is uncertain. Against the uniform background it's -0.13 eV by the sampled k-points, but -0.08 eV by the two cells' own k-meshes, of a depth of 0.52 eV."]}, "TASK, a meta-GGA made for band gaps": {"k_mesh": "6×6×6, through Γ", "spin": "It was run without spin.", "outcome": "Each dopant gives 2 free electrons to the host's conduction band, or 1.5×10²¹ cm⁻³.", "undoped_gap_eV": 1.99, "gap_change_eV": -0.193, "conduction_edge": {"shift_eV": -0.171, "weight_kept_percent": 97, "on_the_dopant_percent": 2.5, "split_between": [{"shift_eV": -0.555, "weight_percent": 31}, {"shift_eV": 0.008, "weight_percent": 66}]}, "valence_edge": {"shift_eV": 0.022, "weight_kept_percent": 93, "on_the_dopant_percent": 6.6}, "free_electrons": {"undoped_in_a_uniform_background": {"gap_change_eV": -0.045, "optical_mass_in_electron_masses": 0.346, "unscreened_plasma_energy_eV": 2.46}, "undoped_with_rigid_bands": {"optical_mass_in_electron_masses": 0.347, "unscreened_plasma_energy_eV": 2.45, "states_at_the_fermi_level_per_eV_cm3": 3.7e+21}}, "band_at_the_fermi_surface": {"slope_over_the_undoped_band's": 1.0, "at_each_pair_of_k_points": [1.0, 1.0], "with_only_the_seven_nearest_put_down_to_the_array": 0.97, "with_the_array's_own_slowing": 0.94, "weight_kept_percent": 70, "on_the_dopant_percent": 3.8, "mostly_in_its_shell": "s", "on_the_replaced_atom_when_undoped_percent": 0.4}, "scattering_potential_for_electrons_eV_ang3": 240.0, "notes": ["The dopant's effect on the Fermi level's depth is uncertain. Against the uniform background it's -0.16 eV by the sampled k-points, but -0.09 eV by the two cells' own k-meshes, of a depth of 0.53 eV."]}, "LAK, a meta-GGA made for gaps and bonding": {"k_mesh": "6×6×6, through Γ", "spin": "It was run without spin.", "outcome": "Each dopant gives 2 free electrons to the host's conduction band, or 1.5×10²¹ cm⁻³.", "undoped_gap_eV": 2.134, "gap_change_eV": -0.218, "conduction_edge": {"shift_eV": -0.186, "weight_kept_percent": 97, "on_the_dopant_percent": 2.6, "split_between": [{"shift_eV": -0.593, "weight_percent": 30}, {"shift_eV": 0.0, "weight_percent": 66}]}, "valence_edge": {"shift_eV": 0.032, "weight_kept_percent": 91, "on_the_dopant_percent": 7.3}, "free_electrons": {"undoped_in_a_uniform_background": {"gap_change_eV": -0.051, "optical_mass_in_electron_masses": 0.376, "unscreened_plasma_energy_eV": 2.35}, "undoped_with_rigid_bands": {"optical_mass_in_electron_masses": 0.379, "unscreened_plasma_energy_eV": 2.35, "states_at_the_fermi_level_per_eV_cm3": 4e+21}}, "band_at_the_fermi_surface": {"slope_over_the_undoped_band's": 1.0, "at_each_pair_of_k_points": [1.0, 1.01], "with_only_the_seven_nearest_put_down_to_the_array": 0.96, "with_the_array's_own_slowing": 0.92, "weight_kept_percent": 64, "on_the_dopant_percent": 4.3, "mostly_in_its_shell": "s", "on_the_replaced_atom_when_undoped_percent": 0.4}, "scattering_potential_for_electrons_eV_ang3": 260.0, "notes": ["The dopant's effect on the Fermi level's depth is uncertain. Against the uniform background it's -0.19 eV by the sampled k-points, but -0.09 eV by the two cells' own k-meshes, of a depth of 0.44 eV.", "The mass with the dopant is rough, and may change much with the cell, since the band keeps only 64% of its weight at the sampled k-points."]}}, "run_times": ["PBEsol relaxation of a doped cell in VASP, 6 runs (64 atoms): 130 to 311 s each on 8 vCPUs (AMD EPYC, Intel Xeon).", "r²SCAN relaxation of a doped cell in VASP, 4 runs (64 to 128 atoms): 576 to 1,769 s each on 16 vCPUs (AMD EPYC, Intel Xeon).", "r²SCAN bands of the doped cell in VASP, 2 runs (128 atoms): 1,332 to 1,872 s each on 32 vCPUs (AMD EPYC, Intel Xeon).", "r²SCAN stress of the doped cell in VASP, 2 runs (128 atoms): 1,726 to 2,428 s each on 32 vCPUs (AMD EPYC).", "r²SCAN stress of the undoped cell in VASP (128 atoms): 2,043 s on 32 vCPUs (AMD EPYC).", "r²SCAN relaxation of a doped cell in VASP (128 atoms): 1,160 s on 32 vCPUs (Intel Xeon).", "r²SCAN bands of the undoped cell in VASP (128 atoms): 1,684 s on 32 vCPUs (AMD EPYC).", "r²SCAN bands of the undoped cell with carriers in a uniform background in VASP (128 atoms): 958 s on 32 vCPUs (AMD EPYC).", "TASK bands of the doped cell in VASP (128 atoms): 972 s on 32 vCPUs (AMD EPYC).", "TASK bands of the undoped cell in VASP (128 atoms): 1,310 s on 32 vCPUs (AMD EPYC).", "TASK bands of the undoped cell with carriers in a uniform background in VASP (128 atoms): 1,261 s on 32 vCPUs (AMD EPYC).", "LAK bands of the doped cell in VASP (128 atoms): 1,334 s on 32 vCPUs (AMD EPYC).", "LAK bands of the undoped cell in VASP (128 atoms): 1,789 s on 32 vCPUs (AMD EPYC).", "LAK bands of the undoped cell with carriers in a uniform background in VASP (128 atoms): 1,531 s on 32 vCPUs (AMD EPYC).", "HSE06 bands of the doped cell in VASP (128 atoms): 9,193 s on 32 vCPUs (AMD EPYC).", "HSE06 bands of the undoped cell in VASP (128 atoms): 8,058 s on 32 vCPUs (Intel Xeon).", "HSE06 bands of the undoped cell with carriers in a uniform background in VASP (128 atoms): 10,829 s on 32 vCPUs (AMD EPYC)."]}